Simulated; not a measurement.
{"formula": "Mg6PdGa2", "space_group": "P-62m", "property": "relaxed structure and formation energy", "method": {"name": "r²SCAN", "program": "dft", "known_error": "On alloys and other crystals with few anions or none in our tests, it missed measured formation enthalpies by 0.05 eV per atom and volumes by 1.5% on average. Its competing phases and elements may have used any of our builds. Put on one zero, their energies agreed within 0.13 meV per atom in nine of ten, but about one magnetic run in fifty ended in another state."}, "notes": ["A learned potential took the relaxation's first steps, and DFT finished it. No distortion of lower symmetry was looked for, except any that an order of spins or orbitals brings, so the crystal may be unstable against one.", "The hull is built from a list of measured and predicted phases of these elements, in the same method. Most of those were relaxed by a learned potential and then loosely by DFT, which in a few left the potential's cell as it was.", "In our tests the cohesive energies of 22 transition metals missed by 0.4 eV per atom on average, and a compound carries its elements' errors in proportion.", "The states at the Fermi level are averaged over about 0.1 eV.", "A label such as Mg1 counts that element's sites, in the structure's order.", "The formation energy is relative to hcp Mg, fcc Pd (ferromagnetic in r²SCAN, unlike the real metal; the moments lower that metal by about 10 meV per Pd atom) and α-Ga.", "Our list of phases has no other structure of this formula, so none was compared."], "values": {"formation_energy_eV_per_atom": -0.29, "energy_above_hull_meV_per_atom": 3, "cohesive_energy_eV_per_atom": 2.52, "band_gap_eV": 0.0, "states_at_fermi_level_per_eV_per_atom": 0.37, "unenhanced_sommerfeld_coefficient_mJ_per_K2_per_mol_of_atoms": 0.87, "density_g_per_cm3": 3.79, "volume_Å3_per_atom": 19.07, "magnetic_order": "none", "dimensions_of_bonding": 3, "is_polar": false, "nearest_neighbours_Å": {"Mg–Pd": 2.67, "Mg–Ga": 2.88}, "neighbours": {"Mg1": "4 Ga at 2.94 Å, 1 Pd at 2.95 Å and 8 Mg (4 at 3.09, 2 at 3.19 and 2 at 3.26 Å)", "Mg2": "2 Pd at 2.67 Å, 2 Ga at 2.88 Å and 8 Mg (4 at 3.09, 2 at 3.19 and 2 at 3.26 Å)", "Pd": "9 Mg (6 at 2.67 and 3 at 2.95 Å)", "Ga": "9 Mg (3 at 2.88 and 6 at 2.94 Å) and 2 Ga at 3.26 Å"}, "shortest_distances_of_other_pairs_Å": {"Pd–Pd": 3.26}, "lowest_mixture_of_other_formulas": [{"formula": "Mg4PdGa", "space_group": "I422", "share_of_atoms": 0.667, "formation_energy_eV_per_atom": -0.362, "structure_is_from": "Alexandria"}, {"formula": "Mg2Ga", "space_group": "P-62c", "share_of_atoms": 0.333, "formation_energy_eV_per_atom": -0.154, "structure_is_from": "the Materials Project"}], "energy_above_that_mixture_meV_per_atom": 3}, "structure": {"cell": {"a": 7.802, "c": 3.255}, "sites": [["Mg", "3f", 0.3777, 0, 0], ["Mg", "3g", 0.7292, 0, 0.5], ["Pd", "1a", 0, 0, 0], ["Ga", "2d", "1/3", "2/3", 0.5]], "relaxed_in": "r²SCAN", "before_relaxation": {"source": "a calculated one from the Alexandria database", "space_group": "P-62m", "cell": {"a": 7.693, "c": 3.478}, "sites": [["Mg", "3f", 0.383, 0, 0], ["Mg", "3g", 0.7354, 0, 0.5], ["Pd", "1a", 0, 0, 0], ["Ga", "2d", "1/3", "2/3", 0.5]]}}, "notes_on_the_results": {"notes": ["The relaxed crystal is itself among the listed phases, one from Alexandria.", "No lower state came from starting with parallel or opposed spins."]}, "run_times": {"relaxation_and_ground_state": ["The learned potential PET-MAD, first guess at the structure, which DFT may not use (9 atoms): 15 s on 4 vCPUs (AMD EPYC).", "r²SCAN single point, 8 runs (9 atoms): from 7 s (275 k-points, light settings) to 21 s (735 k-points) on 4 vCPUs (AMD EPYC), summing to 1.7 min.", "r²SCAN single point, 3 runs (18 atoms, spin-polarised, light settings): from 12 s (150 k-points) to 30 s (198 k-points) on 16 vCPUs (AMD EPYC), summing to 57 s.", "r²SCAN relaxation (9 atoms, 275 k-points, 5 steps): 19 s on 4 vCPUs (AMD EPYC).", "r²SCAN relaxation (9 atoms, 735 k-points, 5 steps): 12 s on 16 vCPUs (AMD EPYC).", "r²SCAN single point with band energies (9 atoms, 300 k-points, bands at 144 k-points): 9 s on 16 vCPUs (AMD EPYC).", "Together these used 30 vCPU-minutes."]}}